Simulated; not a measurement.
{"material": "Os(0001) on ZrO₂(−111) (baddeleyite structure)", "family": "metal films on oxides and halides", "design": {"metal": "Os(0001)", "substrate": "ZrO2(-111)"}, "interface": "Os(0001) on ZrO₂(−111) (baddeleyite structure)", "metal_structure": "hcp", "model": "A clean film on a clean face, at 0 K. It is strained to a common cell with at least six of its atoms to a layer, and never to a smaller one or a multiple of that, even where the two lattices match, so it usually meets the face at many different sites. The work of adhesion is the work to part them, or twice the metal's surface energy if that is less. The contact angle follows from it by the Young–Dupré equation.", "method": "r²SCAN+rVV10 with PAW at 450 eV, in the DFT code. The learned potential PET-MAD searched for the face's reconstruction and the film's placing, and DFT relaxed the lowest that it found, with the ceramic's lower half held and the film's outer layers rigid. There is no dipole correction. Each material's crystal and surface energy, and an insulator's band edges, were calculated once beforehand, and aren't among this design's timed runs.", "check_against_measurements": {"summary": "The work of adhesion was compared with published wetting, mostly read at second hand (Harding 1970, Ogino 1973, Li 1992, Gladkikh 2015, and others). Nearly all is of liquid drops, whose works were divided by 0.78, the median ratio of the liquids' measured tensions to the calculated surface energies. On 46 pairs, changes were 0.73 J/m² off, against 0.84 for predicting none, but changes of substrate alone were no better than predicting none, and Fe, Co and Ni on silica came out about 1 J/m² too low. So the least change is supported only for a change of metal. A single contact angle, fitted to all pairs, does better, at 0.60. Pairs that reacted in the laboratory were left out, though some are allowed here, such as Ti on MgO. The angle was not scored, and the height and the barrier are unchecked. Three pairs that were found later, on Y₂O₃ and BaTiO₃, were missed by 0.4 to 0.6 J/m², and leave those figures nearly as they are. Only 16 of the listed crystals were compared, so the rest are unchecked, as are films of Sb, Bi and compounds.", "properties": {"work of adhesion": {"bar": "missed, with an error in a change of 0.73 J/m² where at most 0.45 was allowed, and 73% of signs right where 80% were needed", "least_change_taken_as_resolved": "0.8 J/m²"}}, "failed": {"a work of adhesion's change between two substrates": "an error in a change of 0.68 J/m², against a bar of 0.45 and 0.60 for predicting no change"}}, "work_of_adhesion_J_per_m2": 1.55, "work_to_part_J_per_m2": 1.55, "work_to_part_before_sides_relax_J_per_m2": 2.15, "work_to_part_by_PET_MAD_J_per_m2": 1.03, "given_back_as_sides_relax_J_per_m2": {"film": 0.08, "ceramic": 0.52}, "contact_angle_degrees": 125, "metal_surface_energy_J_per_m2": 3.64, "ceramic_surface_energy_mean_of_both_faces_J_per_m2": 1.38, "first_layer_above_highest_ceramic_atom_angstrom": 1.94, "first_layer_to_nearest_ceramic_atom": {"Os–O": {"least_angstrom": 1.97, "mean_angstrom": 2.75, "film_atoms": 7, "film_atoms_near_the_least": 3, "near_means_within_angstrom": 0.35}, "Os–Zr": {"least_angstrom": 2.9, "mean_angstrom": 3.29, "film_atoms": 7, "film_atoms_near_the_least": 2, "near_means_within_angstrom": 0.35}}, "in_the_top_angstrom_of_a_cell_of_the_bare_face": "4 O and 1 Zr", "area_angstrom2": 44.3, "film_principal_strains": [0.0504, -0.0657], "angle_as_laid_between_film_shortest_in_plane_bond_and_face_shortest_repeat_degrees": 21.4, "k_mesh": [4, 4, 1], "electron_barrier_with_HSE06_edges_eV": 2.05, "ceramic_HSE06_gap_on_its_mesh_eV": 5.23, "barrier_range_over_the_middle_atoms_eV": 0.71, "barrier_definition": "The bulk's HSE06 conduction edge, lined up on the electrostatic potential at the slab's middle atoms, less the slab's r²SCAN+rVV10 Fermi level. The range is the span of those atoms' line-ups. That span is between single sites of a thin, relaxed slab, and isn't the mean's error. In 173 test designs the innermost atoms alone moved the mean by at most about 0.25 eV.", "bulk_HSE06_and_r2SCAN_edges_seconds_on_16_CPUs": 103, "crystals": ["ZrO₂ is indexed in P21/c, with a = 5.131 Å, b = 5.232 Å, c = 5.290 Å, β = 99.2°, as DFT relaxed it."], "structure_relaxed_by_PET_MAD": {"cell_angstrom": [[6.755, 0.0, 0.0], [3.255, 6.566, 0.0], [0.0, 0.0, 28.103]], "elements": ["O", "O", "O", "Zr", "O", "Zr", "Zr", "O", "Zr", "O", "O", "O", "O", "O", "O", "Zr", "O", "Zr", "Zr", "O", "Zr", "O", "O", "O", "O", "O", "O", "Zr", "O", "Zr", "Zr", "O", "Zr", "O", "O", "O", "Os", "Os", "Os", "Os", "Os", "Os", "Os", "Os", "Os", "Os", "Os", "Os", "Os", "Os", "Os", "Os", "Os", "Os", "Os", "Os", "Os", "Os", "Os", "Os", "Os", "Os", "Os", "Os"], "positions_angstrom": [[1.728, 1.572, 5.5], [4.702, 2.448, 5.938], [3.224, 5.801, 6.017], [6.711, 1.498, 6.373], [6.868, 3.634, 6.358], [4.855, 4.407, 6.643], [8.19, 5.115, 6.913], [6.225, 6.0, 6.698], [3.099, 1.501, 6.938], [2.896, 3.671, 7.44], [5.1, 0.525, 7.634], [1.13, 1.45, 7.989], [5.102, 4.09, 8.623], [7.905, 4.805, 9.0], [3.37, 1.708, 9.226], [3.125, 3.917, 9.546], [3.343, 5.962, 9.634], [4.875, 0.29, 9.808], [1.389, 0.954, 9.969], [6.175, 1.859, 10.164], [6.376, 3.886, 10.242], [6.161, 6.098, 10.529], [1.616, 2.996, 10.824], [4.414, 3.821, 11.199], [8.384, 6.307, 11.798], [1.162, 0.653, 12.169], [6.643, 4.134, 12.379], [6.359, 6.33, 12.652], [3.3, 1.837, 12.825], [8.085, 2.681, 12.951], [4.702, 3.333, 13.201], [2.636, 4.172, 13.696], [9.646, 6.293, 13.43], [6.173, 1.906, 13.502], [4.875, 5.357, 13.866], [7.658, 6.216, 14.166], [2.137, 1.469, 16.134], [4.55, 2.348, 16.179], [4.972, 5.201, 16.034], [6.928, 3.262, 16.132], [7.396, 6.172, 16.12], [9.326, 4.169, 16.024], [6.548, 0.527, 16.195], [5.862, 6.457, 18.225], [5.005, 0.836, 18.285], [5.442, 3.698, 18.248], [7.413, 1.822, 18.292], [7.845, 4.595, 18.192], [3.051, 2.752, 18.249], [10.235, 5.497, 18.195], [2.128, 1.466, 20.447], [4.522, 2.404, 20.447], [4.952, 5.218, 20.447], [6.917, 3.342, 20.447], [7.347, 6.156, 20.447], [9.312, 4.28, 20.447], [6.487, 0.528, 20.447], [5.894, 6.469, 22.603], [5.034, 0.841, 22.603], [5.464, 3.655, 22.603], [7.429, 1.779, 22.603], [7.859, 4.593, 22.603], [3.069, 2.717, 22.603], [10.254, 5.531, 22.603]]}, "structure_relaxed_by_DFT": {"cell_angstrom": [[6.755, 0.0, 0.0], [3.255, 6.566, 0.0], [0.0, 0.0, 28.103]], "elements": ["O", "O", "O", "Zr", "O", "Zr", "Zr", "O", "Zr", "O", "O", "O", "O", "O", "O", "Zr", "O", "Zr", "Zr", "O", "Zr", "O", "O", "O", "O", "O", "O", "Zr", "O", "Zr", "Zr", "O", "Zr", "O", "O", "O", "Os", "Os", "Os", "Os", "Os", "Os", "Os", "Os", "Os", "Os", "Os", "Os", "Os", "Os", "Os", "Os", "Os", "Os", "Os", "Os", "Os", "Os", "Os", "Os", "Os", "Os", "Os", "Os"], "positions_angstrom": [[1.728, 1.572, 5.5], [4.702, 2.448, 5.938], [3.224, 5.801, 6.017], [6.711, 1.498, 6.373], [6.868, 3.634, 6.358], [4.855, 4.407, 6.643], [8.19, 5.115, 6.913], [6.225, 6.0, 6.698], [3.099, 1.501, 6.938], [2.896, 3.671, 7.44], [5.1, 0.525, 7.634], [1.13, 1.45, 7.989], [5.102, 4.09, 8.623], [7.905, 4.805, 9.0], [3.37, 1.708, 9.226], [3.125, 3.917, 9.546], [3.343, 5.962, 9.634], [4.875, 0.29, 9.808], [1.389, 0.954, 9.969], [6.164, 1.859, 10.15], [6.377, 3.884, 10.25], [6.147, 6.086, 10.505], [1.606, 2.99, 10.81], [4.402, 3.834, 11.188], [8.362, 6.251, 11.756], [1.16, 0.62, 12.148], [6.635, 4.106, 12.383], [6.351, 6.298, 12.641], [3.28, 1.808, 12.78], [8.055, 2.644, 12.962], [4.684, 3.28, 13.186], [2.626, 4.139, 13.707], [9.641, 6.252, 13.376], [6.123, 1.832, 13.392], [4.868, 5.325, 13.854], [7.665, 6.178, 14.135], [2.176, 1.52, 16.09], [4.585, 2.395, 16.114], [5.0, 5.237, 15.998], [6.96, 3.283, 16.095], [7.428, 6.208, 16.091], [9.356, 4.213, 15.984], [6.573, 0.615, 16.122], [5.903, 6.506, 18.167], [5.047, 0.9, 18.218], [5.48, 3.715, 18.19], [7.451, 1.856, 18.216], [7.876, 4.63, 18.153], [3.099, 2.781, 18.183], [10.266, 5.563, 18.138], [2.175, 1.496, 20.342], [4.569, 2.434, 20.342], [4.999, 5.248, 20.342], [6.964, 3.372, 20.342], [7.394, 6.186, 20.342], [9.359, 4.31, 20.342], [6.534, 0.558, 20.342], [5.941, 6.499, 22.498], [5.081, 0.871, 22.498], [5.511, 3.685, 22.498], [7.476, 1.809, 22.498], [7.906, 4.623, 22.498], [3.116, 2.747, 22.498], [10.301, 5.561, 22.498]]}, "run_times": ["search of a film's placings with PET-MAD (64 atoms): 38 s on 16 vCPUs (Intel Xeon).", "r²SCAN+rVV10 relaxation of a slab, 5 runs (28 to 64 atoms): 48 to 197 s each on 16 vCPUs (AMD EPYC, Intel Xeon).", "r²SCAN+rVV10 levels of a slab (64 atoms): 45 s on 16 vCPUs (AMD EPYC)."]}